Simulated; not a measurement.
{"material": "amorphous SiO₂/largely crystalline HfO₂ with an oxide layer of 50% Ge and 50% La, at 3.6×10¹⁴ cations/cm²", "family": "thinner and thicker dipole layers between amorphous silica and largely crystalline hafnia", "design": {"dopant": "La", "codopant": "Ge", "share": 50, "cations": 4}, "added_cations_1e14_per_cm2": {"Ge": 1.81, "La": 1.81}, "method": "Learned potentials made this structure. NEP89 quenched the two films, and PET-MAD relaxed them, and then, with every mass set to 25 u, melted the middle of the stack at 5000 K, held it at 3200 K for 4.5 ps, cooled it to 1400 K in 9 ps and then to 100 K, and relaxed it. r²SCAN at 500 eV (PAW, Γ point, dipole correction) then relaxed it for up to 12 steps, towards 0.12 eV/Å. Atoms tagged 0 stayed where the potentials put them, and those tagged 2 moved as one body. The undoped stacks' and crystalline oxides' values were calculated beforehand in the DFT code, with the same PAW files. A threshold shift is the vacuum step of a blank, which is the same stack with a layer of HfO₂, less this stack's. The blank's layer has as many cations as this one. What HSE06 adds to the blank is taken from a blank with eight. No cell was tested for whether bonds still join the silica to the hafnia.", "check_against_measurements": "At this dose the method failed its check. With La, Al and Y, mean shifts from the blank were 0.165 V off, where predicting no shift gives 0.166, though the three came out in the measured order. From the stack with no layer, which wasn't the check's zero, they were 0.05 V off. The measured values were interpolated or scaled from other doses, and the other elements and quantities are unchecked at this one. No measured shift was compared for Ge. Measured with La alone, in other stacks: −55 mV for each 10¹⁴/cm² (Suarez-Segovia et al., IEEE Electron Device Letters), and −0.35 V from a cap of unknown dose (Sato et al., VLSI Symposium 2008).", "limits": "There is no silicon channel, gate metal or fixed charge, and the layer was put at the interface by hand. The potentials have no explicit long-range electrostatics. PET-MAD's energies favour large dipoles more than r²SCAN's do, so it probably exaggerates differences between layers. The slab's free faces can set its gap. The melt's height is fixed by an assumed volume for each oxide, which the added thickness mostly repeats.", "note": "This is one small glass. Its step scatters from glass to glass by 0.6 to 1.2 V, depending on the layer, so only the mean of many is a prediction. A state's shares are as the DFT code divides it among the atoms, and another division would give other shares.", "zero_of_the_shifts": "The blank only adds HfO₂ to HfO₂, which should shift nothing, yet its vacuum step lies 0.21 ± 0.05 V from that of the stack with no layer, for an unknown cause. So the zero of these shifts is unsure by about that much, and those from the blank were mostly more negative than the measured ones.", "threshold_shift_of_all_cells_V": {"mean": -0.225, "standard_error": 0.069, "cells": 127, "mean_from_the_stack_with_no_layer": -0.007}, "r2SCAN": {"vacuum_step_hafnia_less_silica_eV": -1.073, "slab_gap_eV": 3.147, "highest_filled_state_shares": {"O": 0.96, "Si": 0.0, "Hf": 0.04, "La": 0.0, "Ge": 0.0}, "lowest_empty_state_shares": {"O": 0.55, "Si": 0.03, "Hf": 0.05, "La": 0.01, "Ge": 0.36}, "threshold_shift_V": 0.409, "largest_force_left_eV_per_angstrom": 0.133, "dopants": {"Ge": {"effective_coordination_number": 3.67, "oxygen_bond_angstrom": 1.743, "share_of_its_oxygens_on_Si": 0.71, "share_of_its_oxygens_on_Hf": 0.29}, "La": {"effective_coordination_number": 4.39, "oxygen_bond_angstrom": 2.397, "share_of_its_oxygens_on_Si": 0.78, "share_of_its_oxygens_on_Hf": 0.67}}, "Si_O_Si_bridges": 37, "oxygens_on_one_Si": 22, "O_O_bonds": 0}, "structure_from_the_learned_potentials": {"cell_angstrom": [10.5, 10.5, 28.0], "elements": "O Si Si O Si Si O O O O O O O O Si Si O Si O O Si O Si O O O O O O O O O Si Si Si Si O Si O O O O O O O O O Si Si Si O O Si O Si Si Si O O Si O Si O O O O O O O O Si O O O O Hf O Hf Hf O O Hf O O Hf O O O O O O O O O Hf O O O O Hf Hf O Hf Hf Hf O O Hf O Hf O O Hf Hf Hf O Hf O Hf Hf O Hf O O O O O O O O O O O O Hf O O Hf O O Hf Hf O O La O O La O O O Ge O O Ge", "tags": "00111101010010011110101010000111100000111001111110000100010111100000100121211221211121122222111212121221122221222221121211111112212111122221121211111111111", "positions_angstrom": [[3.792, 8.636, 7.741], [7.759, 6.128, 6.008], [10.311, 2.451, 9.653], [3.446, 8.684, 12.232], [0.43, 8.35, 9.126], [10.141, 10.453, 11.344], [2.529, 9.743, 5.812], [3.707, 4.862, 9.791], [0.84, 8.974, 7.615], [9.698, 7.34, 8.918], [9.82, 1.981, 8.144], [0.315, 0.647, 6.124], [1.573, 7.594, 10.002], [5.934, 2.507, 5.718], [5.158, 8.145, 8.482], [4.471, 9.368, 11.181], [7.884, 2.094, 16.626], [3.226, 1.074, 9.208], [5.648, 6.989, 17.153], [5.305, 6.587, 8.1], [2.461, 3.872, 10.349], [7.894, 6.068, 7.619], [6.196, 3.378, 13.032], [7.062, 10.428, 5.672], [8.949, 2.793, 10.494], [6.581, 5.103, 5.56], [7.075, 1.338, 7.87], [5.059, 8.904, 5.435], [7.426, 7.683, 5.599], [5.102, 8.34, 10.078], [0.603, 10.025, 12.586], [6.598, 0.758, 10.208], [7.839, 3.484, 17.373], [0.003, 4.905, 6.147], [1.467, 10.311, 6.897], [2.9, 5.617, 5.941], [6.392, 8.9, 7.74], [5.436, 4.038, 6.025], [5.22, 1.326, 15.559], [4.621, 3.491, 13.142], [8.549, 0.098, 11.82], [0.161, 3.307, 5.994], [8.515, 2.015, 5.821], [6.774, 4.06, 14.454], [0.338, 1.282, 10.653], [3.626, 4.296, 16.369], [3.018, 2.354, 10.186], [6.978, 0.533, 11.752], [6.095, 1.728, 9.05], [7.073, 1.446, 6.252], [10.377, 5.223, 7.746], [4.625, 1.343, 8.449], [3.629, 8.592, 6.105], [0.953, 3.642, 9.657], [6.535, 8.962, 6.101], [9.963, 1.967, 6.524], [4.356, 5.309, 8.365], [6.735, 1.918, 12.596], [9.2, 5.596, 5.426], [6.005, 10.44, 15.261], [3.506, 10.403, 10.322], [1.806, 1.963, 16.089], [10.218, 9.442, 10.095], [1.372, 5.433, 5.473], [4.016, 4.548, 5.354], [2.956, 5.472, 7.567], [5.168, 4.098, 7.641], [2.117, 0.875, 7.971], [5.722, 10.0, 12.069], [3.246, 7.139, 5.534], [9.157, 5.873, 8.599], [6.182, 9.449, 16.635], [4.266, 7.368, 22.646], [9.776, 2.408, 14.553], [0.768, 10.182, 22.601], [5.631, 5.465, 18.552], [4.184, 8.92, 18.972], [0.768, 3.562, 21.111], [4.268, 8.814, 21.124], [3.706, 6.167, 18.618], [6.02, 4.977, 20.629], [2.392, 4.492, 18.252], [8.172, 3.695, 18.93], [7.653, 9.059, 18.882], [4.267, 3.561, 21.113], [7.475, 0.167, 14.678], [2.877, 1.798, 17.293], [6.02, 10.227, 20.639], [0.767, 4.927, 22.586], [7.765, 10.181, 22.6], [7.77, 4.928, 22.586], [2.518, 4.976, 20.63], [6.295, 4.056, 17.184], [1.052, 3.363, 16.52], [10.338, 4.147, 15.074], [7.765, 2.124, 22.642], [8.971, 4.57, 16.696], [7.765, 7.368, 22.644], [7.561, 6.19, 18.554], [6.017, 6.224, 22.216], [9.176, 0.814, 15.768], [4.266, 2.122, 22.644], [0.768, 8.815, 21.126], [5.794, 9.988, 18.586], [4.737, 2.537, 17.076], [2.518, 2.447, 20.829], [9.518, 7.701, 20.834], [7.767, 8.815, 21.125], [9.516, 10.227, 20.644], [9.654, 5.452, 18.582], [6.017, 7.7, 20.833], [2.517, 10.228, 20.642], [9.517, 6.222, 22.216], [9.516, 0.98, 22.225], [2.517, 6.223, 22.216], [1.03, 0.602, 15.597], [3.258, 4.372, 14.384], [0.767, 2.124, 22.641], [9.694, 9.594, 18.386], [6.017, 0.976, 22.223], [8.546, 5.313, 9.971], [4.688, 7.643, 15.471], [6.302, 3.238, 9.664], [5.589, 1.341, 18.353], [3.011, 8.114, 16.376], [4.858, 9.461, 14.556], [9.914, 0.836, 17.675], [9.516, 2.448, 20.83], [4.271, 10.18, 22.598], [7.045, 6.988, 15.073], [4.268, 4.927, 22.586], [4.036, 6.272, 14.207], [1.232, 6.135, 17.986], [0.642, 3.924, 19.044], [7.67, 7.731, 17.109], [9.518, 4.976, 20.628], [6.016, 2.448, 20.83], [7.766, 3.563, 21.112], [2.518, 7.702, 20.834], [4.296, 3.74, 18.915], [2.532, 7.771, 18.258], [2.517, 0.978, 22.224], [9.523, 7.352, 17.812], [0.767, 7.368, 22.645], [2.468, 0.089, 13.723], [1.41, 5.074, 14.252], [2.584, 2.334, 14.653], [1.998, 6.832, 12.027], [8.91, 9.328, 16.486], [9.249, 5.531, 13.932], [6.964, 4.455, 12.019], [7.661, 3.928, 10.496], [2.244, 4.565, 11.782], [0.962, 8.873, 18.97], [7.618, 5.565, 14.33]]}, "structure_after_r2SCAN": {"cell_angstrom": [10.5, 10.5, 28.0], "elements": "O Si Si O Si Si O O O O O O O O Si Si O Si O O Si O Si O O O O O O O O O Si Si Si Si O Si O O O O O O O O O Si Si Si O O Si O Si Si Si O O Si O Si O O O O O O O O Si O O O O Hf O Hf Hf O O Hf O O Hf O O O O O O O O O Hf O O O O Hf Hf O Hf Hf Hf O O Hf O Hf O O Hf Hf Hf O Hf O Hf Hf O Hf O O O O O O O O O O O O Hf O O Hf O O Hf Hf O O La O O La O O O Ge O O Ge", "tags": "00111101010010011110101010000111100000111001111110000100010111100000100121211221211121122222111212121221122221222221121211111112212111122221121211111111111", "positions_angstrom": [[3.792, 8.636, 7.741], [7.759, 6.128, 6.008], [10.3, 2.418, 9.669], [3.313, 8.575, 12.061], [0.372, 8.363, 9.083], [10.071, 10.37, 11.267], [2.529, 9.743, 5.812], [3.693, 4.825, 9.777], [0.84, 8.974, 7.615], [9.639, 7.352, 8.899], [9.82, 1.981, 8.144], [0.315, 0.647, 6.124], [1.48, 7.597, 9.964], [5.934, 2.507, 5.718], [5.158, 8.145, 8.482], [4.386, 9.308, 11.111], [7.535, 1.813, 16.136], [3.223, 1.052, 9.184], [5.383, 6.691, 16.657], [5.305, 6.587, 8.1], [2.462, 3.819, 10.311], [7.894, 6.068, 7.619], [5.97, 3.246, 12.881], [7.062, 10.428, 5.672], [8.944, 2.807, 10.51], [6.581, 5.103, 5.56], [7.075, 1.338, 7.87], [5.059, 8.904, 5.435], [7.426, 7.683, 5.599], [5.121, 8.305, 10.07], [0.517, 9.723, 12.416], [6.611, 0.63, 10.187], [7.511, 3.195, 16.909], [0.003, 4.905, 6.147], [1.467, 10.311, 6.897], [2.9, 5.617, 5.941], [6.392, 8.9, 7.74], [5.436, 4.038, 6.025], [4.835, 1.037, 15.072], [4.405, 3.226, 12.85], [8.509, -0.007, 11.794], [0.161, 3.307, 5.994], [8.515, 2.015, 5.821], [6.53, 3.967, 14.242], [0.291, 1.256, 10.705], [3.33, 4.069, 15.898], [3.007, 2.305, 10.182], [6.932, 0.431, 11.779], [6.103, 1.646, 9.078], [7.073, 1.446, 6.252], [10.377, 5.223, 7.746], [4.625, 1.343, 8.449], [3.629, 8.592, 6.105], [0.95, 3.596, 9.634], [6.535, 8.962, 6.101], [9.963, 1.967, 6.524], [4.356, 5.309, 8.365], [6.743, 1.947, 12.383], [9.2, 5.596, 5.426], [5.704, 10.182, 14.819], [3.451, 10.342, 10.246], [1.413, 1.834, 15.695], [10.108, 9.519, 9.91], [1.372, 5.433, 5.473], [4.016, 4.548, 5.354], [2.956, 5.472, 7.567], [5.168, 4.098, 7.641], [2.117, 0.875, 7.971], [5.567, 10.006, 12.024], [3.246, 7.139, 5.534], [9.157, 5.873, 8.599], [5.956, 9.219, 16.175], [3.94, 7.03, 22.158], [9.458, 2.21, 14.125], [0.443, 9.844, 22.113], [5.327, 5.189, 18.097], [3.88, 8.606, 18.481], [0.442, 3.224, 20.623], [3.943, 8.476, 20.636], [3.407, 5.887, 18.142], [5.694, 4.639, 20.142], [2.069, 4.2, 17.793], [7.838, 3.364, 18.469], [7.344, 8.744, 18.388], [3.942, 3.224, 20.626], [7.128, -0.05, 14.122], [2.489, 1.677, 16.896], [5.694, 9.889, 20.152], [0.441, 4.59, 22.098], [7.44, 9.844, 22.113], [7.444, 4.591, 22.098], [2.192, 4.638, 20.142], [5.961, 3.748, 16.774], [0.683, 3.231, 16.085], [9.942, 3.983, 14.626], [7.44, 1.786, 22.154], [8.639, 4.295, 16.279], [7.44, 7.031, 22.157], [7.258, 5.913, 18.097], [5.691, 5.886, 21.728], [8.889, 0.574, 15.324], [3.94, 1.784, 22.156], [0.442, 8.478, 20.639], [5.477, 9.692, 18.115], [4.396, 2.296, 16.618], [2.193, 2.11, 20.341], [9.192, 7.363, 20.347], [7.442, 8.477, 20.637], [9.191, 9.89, 20.157], [9.342, 5.161, 18.121], [5.691, 7.363, 20.346], [2.191, 9.89, 20.154], [9.191, 5.885, 21.728], [9.19, 0.643, 21.738], [2.192, 5.886, 21.728], [0.678, 0.446, 15.251], [2.882, 4.164, 13.905], [0.442, 1.786, 22.153], [9.368, 9.305, 17.902], [5.691, 0.639, 21.735], [8.524, 5.311, 9.971], [4.404, 7.339, 15.02], [6.281, 3.165, 9.698], [5.203, 1.027, 17.855], [2.704, 7.833, 15.911], [4.539, 9.179, 14.211], [9.527, 0.58, 17.249], [9.191, 2.111, 20.343], [3.946, 9.842, 22.11], [6.656, 6.855, 14.442], [3.943, 4.59, 22.099], [3.654, 6.079, 13.709], [0.904, 5.854, 17.585], [0.316, 3.612, 18.572], [7.386, 7.443, 16.601], [9.193, 4.638, 20.141], [5.69, 2.111, 20.342], [7.44, 3.225, 20.624], [2.192, 7.364, 20.346], [3.974, 3.449, 18.445], [2.211, 7.474, 17.791], [2.192, 0.641, 21.736], [9.215, 7.058, 17.272], [0.442, 7.03, 22.157], [2.373, -0.109, 13.573], [1.052, 4.963, 13.953], [2.215, 2.163, 14.259], [1.765, 6.81, 12.02], [8.614, 9.078, 15.976], [8.944, 5.404, 13.488], [6.732, 4.526, 11.924], [7.638, 3.913, 10.465], [2.212, 4.45, 11.763], [0.631, 8.567, 18.483], [7.262, 5.457, 13.638]]}, "run_times": ["melt and quench of 2 cells with the learned potential PET-MAD, 64 runs (155 atoms): 2,180 to 5,433 s each on 4 vCPUs (AMD EPYC, Intel Xeon).", "r²SCAN relaxation, 128 runs (155 atoms): 104 to 811 s each on 16 vCPUs (AMD EPYC, Intel Xeon).", "HSE06 single point, 4 runs (155 atoms): 494 to 588 s each on 16 vCPUs (AMD EPYC)."]}